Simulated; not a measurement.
{"formula": "Ta3MnGa2C2", "space_group": "P3m1", "property": "relaxed structure and formation energy", "method": {"name": "r²SCAN", "program": "dft", "known_error": "On magnetic metals in our tests, it missed measured formation enthalpies by 0.08 eV per atom and volumes by 2% on average. Its competing phases and elements may have used any of our builds. Put on one zero, their energies agreed within 0.13 meV per atom in nine of ten, but about one magnetic run in fifty ended in another state."}, "notes": ["A learned potential took the relaxation's first steps, and DFT finished it. No distortion of lower symmetry was looked for, except any that an order of spins or orbitals brings, so the crystal may be unstable against one.", "The values with spin–orbit coupling rest on a further run, with no atom moved and the spins started along c. All the others leave it out.", "The hull is built from a list of measured and predicted phases of these elements, in the same method. Most of those were relaxed by a learned potential and then loosely by DFT, which in a few left the potential's cell as it was.", "In our tests the cohesive energies of 22 transition metals missed by 0.4 eV per atom on average, and a compound carries its elements' errors in proportion.", "The states at the Fermi level are averaged over about 0.1 eV.", "A label such as Ta1 counts that element's sites, in the structure's order.", "Our list of phases has no other structure of this formula, so none was compared.", "r²SCAN can give a metal moments that are too large, or that the real one lacks, and can choose the wrong order."], "caution": "Some of these results are doubtful; see the notes after them.", "structure": {"cell": {"a": 3.097, "c": 13.183}, "sites": [["Ta", "1a", 0, 0, 0], ["Ta", "1a", 0, 0, 0.3293], ["Ta", "1b", "1/3", "2/3", 0.5167], ["Mn", "1b", "1/3", "2/3", 0.8294], ["Ga", "1a", 0, 0, 0.6805], ["Ga", "1b", "1/3", "2/3", 0.1651], ["C", "1c", "2/3", "1/3", 0.423], ["C", "1c", "2/3", "1/3", 0.9107]], "relaxed_in": "r²SCAN", "before_relaxation": {"source": "a calculated one from the Open Quantum Materials Database", "space_group": "P3m1", "cell": {"a": 3.091, "c": 13.177}, "sites": [["Ta", "1a", 0, 0, 0], ["Ta", "1a", 0, 0, 0.3323], ["Ta", "1b", "1/3", "2/3", 0.5209], ["Mn", "1b", "1/3", "2/3", 0.8389], ["Ga", "1a", 0, 0, 0.689], ["Ga", "1b", "1/3", "2/3", 0.1663], ["C", "1c", "2/3", "1/3", 0.427], ["C", "1c", "2/3", "1/3", 0.9019]]}}, "values": {"formation_energy_eV_per_atom": -0.449, "energy_above_hull_meV_per_atom": 90, "cohesive_energy_eV_per_atom": 6.45, "band_gap_eV": 0.0, "states_at_fermi_level_per_eV_per_atom": 0.35, "unenhanced_sommerfeld_coefficient_mJ_per_K2_per_mol_of_atoms": 0.82, "density_g_per_cm3": 11.54, "volume_Å3_per_atom": 13.69, "magnetic_order": "ferromagnetic", "kind_of_order_is_decided_in_this_method": false, "net_moment_μB_per_formula_unit": 2.96, "formation_energy_with_spin_orbit_eV_per_atom": -0.45, "band_gap_with_spin_orbit_eV": 0.0, "states_at_fermi_level_with_spin_orbit_per_eV_per_atom": 0.35, "dimensions_of_bonding": 3, "is_polar": true, "nearest_neighbours_Å": {"Mn–C": 2.08, "Ta–C": 2.14, "Mn–Ga": 2.66, "Ta–Ga": 2.8}, "neighbours": {"Ta1": "3 C at 2.14 Å, 3 Ga at 2.82 Å, 3 Mn at 2.87 Å and 6 Ta at 3.10 Å", "Ta2 and Ta3": "3 C at 2.17 Å, 3 Ga at 2.80 to 2.81 Å and 9 Ta at 3.05 to 3.10 Å", "Mn": "3 C at 2.08 Å, 3 Ga at 2.66 Å and 3 Ta at 2.87 Å", "Ga1": "3 Mn at 2.66 Å, 3 Ta at 2.80 Å and 6 Ga at 3.10 Å", "Ga2": "6 Ta (3 at 2.81 and 3 at 2.82 Å) and 6 Ga at 3.10 Å [anticuboctahedron]", "C1": "6 Ta at 2.17 Å [CTa₆ octahedron]", "C2": "3 Mn at 2.08 Å and 3 Ta at 2.14 Å [CMn₃Ta₃ octahedron, angles 86 to 96°]"}, "shortest_distances_of_other_pairs_Å": {"Mn–Mn": 3.1}, "lowest_mixture_of_other_formulas": [{"formula": "Ta3GaC2", "space_group": "P6_3/mmc", "share_of_atoms": 0.75, "formation_energy_eV_per_atom": -0.64, "structure_is_by_analogy": true}, {"formula": "MnGa", "space_group": "P4/mmm", "share_of_atoms": 0.25, "formation_energy_eV_per_atom": -0.236, "structure_is_from": "the Materials Project"}], "energy_above_that_mixture_meV_per_atom": 90}, "notes_on_the_results": {"notes": ["Through its 3 C, Ta1 shares edges with 3 Mn, and corners with 6 Ta (Ta–C–Ta 93°) and 3 Mn. Through their 3 C, Ta2 and Ta3 each share edges with 3 Ta, and corners with 9 Ta (Ta–C–Ta 91 to 180°). Through its 3 C, Mn shares edges with 3 Ta, and corners with 3 Ta and 6 Mn (Mn–C–Mn 96°). That count leaves out Ga.", "The formation energy is relative to bcc Ta, antiferromagnetic δ-Mn (lower in r²SCAN than its usual form), α-Ga and graphite.", "The magnetic order is undecided, since the lowest states are too close to rank with confidence."]}, "run_times": {"relaxation_and_ground_state": ["The learned potential PET-OMat, first guess at the structure, which DFT may not use (8 atoms): 10 s on 4 vCPUs (AMD EPYC).", "r²SCAN single point, 4 runs: from 9 s (8 atoms, 288 k-points, light settings) to 19 s (16 atoms, 144 k-points, spin-polarised, light settings) on 4 vCPUs (AMD EPYC), summing to 50 s.", "r²SCAN single point, 8 runs (spin-polarised): from 11 s (8 atoms, 972 k-points) to 35 s (32 atoms, 72 k-points, light settings) on 16 vCPUs (AMD EPYC), summing to 2.5 min.", "r²SCAN relaxation, 6 runs: from 12 s (8 atoms, 432 k-points, 7 steps) to 30 s (16 atoms, 160 k-points, spin-polarised, 6 steps) on 16 vCPUs (AMD EPYC), summing to 2.1 min.", "r²SCAN single point with band energies (8 atoms, 972 k-points, bands at 192 k-points, spin-polarised): 22 s on 16 vCPUs (Intel Xeon).", "r²SCAN single point with density of states (8 atoms, 225 k-points, 1,800-point k-mesh for the density of states, spin-polarised): 16 s on 16 vCPUs (AMD EPYC).", "r²SCAN+SOC single point with density of states (8 atoms, 225 k-points, 1,800-point k-mesh for the density of states): 42 s on 16 vCPUs (AMD EPYC).", "Together these used 1.7 vCPU-hours."]}}